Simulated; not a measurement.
{"formula": "SrZnO2", "space_group": "Pnma", "property": "vacancy", "of": {"defect": "Zn vacancy", "charge": 0}, "method": {"name": "r²SCAN supercell, relaxed in a fixed cell", "program": "dft", "known_error": "In 25 pure metals the vacancy's energy was 0.3 eV from the measured one on average and up to 1.1 eV off, and five vacancies other than O's in compounds with a gap were 0.2 to 1.1 eV too low; no alloy or metallic compound was checked, and of magnetic compounds only two oxides, whose O vacancies were 0.3 and 0.9 eV too high."}, "notes": ["It is in a supercell of 96 atoms that repeats every 11.6 Å.", "In the compound the chemical potential of Zn is at most its element's, and wherever it is lower, the vacancy costs less by as much.", "Only the neutral defect was calculated, though in a crystal with a gap a charged one may cost less.", "The remaining notes are on the crystal's structure and ground state.", "The gap in r²SCAN is typically 20 to 30% too narrow, by our tests."], "caution": "Some of these results are doubtful; see the notes after them.", "structure": {"cell": {"a": 5.818, "b": 3.337, "c": 11.331}, "sites": [["Sr", "4c", 0.1924, 0.25, 0.131], ["Zn", "4c", 0.2934, 0.25, 0.8688], ["O", "4c", 0.0489, 0.25, 0.7418], ["O", "4c", 0.2619, 0.25, 0.4585]], "relaxed_in": "r²SCAN", "starting_structure": "a measured one from the Crystallography Open Database"}, "values": {"formation_energy_with_its_atom_put_in_its_element_eV": 5.14, "the_same_with_no_atom_moved_eV": 6.03, "element_as": "hcp Zn (space group P6_3/mmc)", "change_of_net_moment_muB": null}, "ground_state": {"method": "r²SCAN", "program": "dft", "energy_above_hull_meV_per_atom": 0, "magnetic_order": "none"}, "notes_on_the_results": {"notes": ["Relaxing moves the nearest atoms: 4 O by 0.13 to 0.24 Å outwards.", "It has a moment of 1.75 μB. This cell's electrons don't divide between the spins in whole numbers, as a lone defect's would, so its moment is unsure. The crystal's gap in r²SCAN is 2.78 eV, and the vacancy leaves 2.0 holes in the valence band or near it. Electrons or holes crowd the band of so small a cell, and an estimate of that, 0.03 eV, has been taken off the energy.", "Many real oxides, nitrides and halides trap a hole on one or two anions beside a cation's vacancy, and a functional without exact exchange tends to spread it. So such a vacancy's empty levels may lie much deeper in the gap, and nothing here shows that it is a shallow acceptor.", "A learned potential (PET-OMat) gave DFT its first guess, and found no other low minimum by pushing the atoms around this vacancy. From the undistorted crystal, DFT reached the same energy. Four further starting structures for DFT had a new bond between two of the vacancy's anions. Those gave no clearly lower form. Also relaxed: the same site from a starting structure with bonded anions, 0.65 eV higher (its largest move is O's 2.77 Å, its shortest new contact is O–O at 1.49 Å and its highest filled level lies about 0.3 eV above the valence band); the same site from a starting structure with bonded anions, 0.88 eV higher (its largest move is O's 1.20 Å and its shortest new contact is O–O at 1.52 Å); the same site from a starting structure with bonded anions, 1.17 eV higher (its largest move is O's 1.77 Å and its shortest new contact is O–O at 1.49 Å); the same site from a starting structure with bonded anions, 2.43 eV higher.", "The remaining notes are on the crystal's structure and ground state.", "Learned potentials relaxed some other structures of this formula and put them higher, and DFT didn't calculate them, so one may still be lower."]}, "run_times": {"this_property": ["The learned potential PET-OMat, relaxations of a supercell with a vacancy (95 atoms, 1 defect position): 59 s on 16 vCPUs (AMD EPYC).", "r²SCAN relaxation in a fixed cell, 9 runs (4 k-points): from 29 s (95 atoms, 4 steps) to 93 s (95 atoms, 14 steps) on 16 vCPUs (AMD EPYC), summing to 9.0 min.", "r²SCAN single point, 18 runs (95 atoms, spin-polarised): from 39 s (4 k-points) to 2.0 min (16 k-points) on 16 vCPUs (AMD EPYC), summing to 16 min.", "r²SCAN single point, 2 runs (16 atoms): 9 s (24 k-points) and 12 s (96 k-points) on 4 vCPUs.", "Together these used 7.1 vCPU-hours.", "Its runs, timed or not, include those on the perfect crystal, but not any shared ones behind its element's energy."]}}